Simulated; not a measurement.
{"formula": "Sr2IrPtN", "space_group": "P4/mmm", "property": "optical response and colour of a metal", "method": {"name": "r²SCAN", "program": "dft", "known_error": "In our tests on 21 metals, its reflectance near 633 nm missed the measured one by 4 percentage points in the median, but by 19 to 28 in copper, TiN and AuAl₂, and in an earlier test by 38 in VN."}, "notes": ["The spectrum is that of independent particles, without local fields or spin–orbit coupling. The free electrons' damping isn't calculated, but taken as 0.1 eV. The transitions between bands are smeared by 0.1 eV, and their lifetimes, which would smooth peaks and dips, are left out.", "A reflectance is a flat surface's at normal incidence, and the colour is that of its mirror reflection in daylight. They and ε are means over polarisations. The film is free-standing and has that mean ε, and the sunlight is AM1.5G. The sphere is far smaller than the wavelength, and a value for a range is a mean over photon energy.", "The lowest plasmon is taken as the first energy at which ε₁ rises through zero with an ε₂ under 2, or under 5 if that zero is sharp. The strongest peak of energy loss can lie far higher. Over 8 eV ε₁ often grazes zero, so the plasmon can be many eV wide, and another zero could have counted. Its energy hasn't been tested against measurement."], "caution": "Some of these results are doubtful; see the notes after them.", "values": {"unscreened_plasma_energy_of_free_electrons_eV": 4.18, "least_unscreened_plasma_energy_over_polarisations_eV": 0.95, "polarisation_of_plasmon_and_onset": "along c", "lowest_plasmon_eV": 9.35, "interband_onset_eV": null, "reflectance_percent": {"450 nm": 53, "550 nm": 49, "633 nm": 51, "650 nm": 52}, "permittivity_at_633_nm": {"ε1": -1.5, "ε2": 12}, "interband_ε2": {"0.5 eV": 15, "0.75 eV": 22, "1 eV": 22, "1.25 eV": 21, "1.5 eV": 16, "2 eV": 12, "3 eV": 8.8, "5 eV": 3.8}, "plasmonic_quality_−ε1/ε2_at_633_nm": 0.12, "colour_CIELAB": {"L*": 76, "a*": 2, "b*": -2, "C*": 3}, "sunlight_absorbed_by_an_opaque_piece_percent": 45, "daylight_through_a_10_nm_film_percent": 37, "width_of_hyperbolic_range_eV": 0.4, "absorption_of_a_small_sphere_in_water_um2_per_um3": {"400 to 700 nm": 21, "700 to 1350 nm": 5.4}, "mean_interband_ε2_from_800_to_2500_nm": 20}, "structure": {"cell": {"a": 5.383, "c": 3.716}, "sites": [["Sr", "2e", 0, 0.5, 0.5], ["Ir", "1a", 0, 0, 0], ["Pt", "1c", 0.5, 0.5, 0], ["N", "1b", 0, 0, 0.5]], "relaxed_in": "r²SCAN", "starting_structure": "a calculated one from the Alexandria database"}, "ground_state": {"method": "r²SCAN", "program": "dft", "energy_above_hull_meV_per_atom": 69, "magnetic_order": "none"}, "notes_on_the_results": {"notes": ["The free electrons' plasma energy is 4.18 eV (1.0 across c and 7.1 along c). The plasmon is given for light polarised along c, where the crystal conducts best. That polarisation's ε₁ first rises through zero at 5.18 eV, but with an ε₂ of 3.0 that is too damped to count as a plasmon. With such a loss a zero counts only if its width is under a fifth of its energy, and this one's width is 1.35 eV. The lowest zero that is sharp, or has little loss, is the plasmon at 9.35 eV.", "Up to 8 eV, the mean ε₂ of the transitions between bands has a local peak of 22 at 0.9 eV. For light polarised along c, the ε₂ of the transitions between bands is already over 1 at 0.3 eV, the lowest energy that is looked at, so no onset is given. A clear window, in which it stays under 1 just above the plasmon, is looked for only where the plasmon lies under 5 eV.", "At 633 nm, by axis, ε is 4.0 + 13i across c and −12 + 12i along c. Depending on the polarisation, it reflects 42% across c and 71% along c, a contrast of 29 points.", "Between 0.5 and 5 eV, a small sphere of it in water absorbs with its most prominent peak at 4.49 eV, where its cross-section for each volume is 78 μm² per μm³ and ε is −0.74 + 3.9i for the polarisation that absorbs most. The sphere's plasmon needs ε₁ near −3.5 and a small ε₂.", "From 0.3 eV, the lowest energy that is looked at, to 0.70 eV the crystal is hyperbolic: ε₁ is negative for one polarisation and positive for another, and in both larger in size than ε₂. The loss matters least at 0.45 eV, where ε is 30 + 10i across c and −215 + 74i along c. Its upper end is set by the positive ε₁, and just beyond it ε is 24 + 24i across c.", "Its free electrons move almost only along one direction. Such a metal often opens a gap by a Peierls distortion, which needs a larger cell or less symmetry than the relaxation allows."]}, "run_times": {"this_property": ["r²SCAN single point with independent-particle optics (5 atoms, 512 k-points, 85 bands, k·p interpolation between the k-points): 71 s on 4 vCPUs (Intel Xeon)."]}}